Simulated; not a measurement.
{"formula": "Co2(OH)3Br", "space_group": "C2/m", "property": "phonon spectrum", "method": {"name": "harmonic phonons by finite displacements in r²SCAN+U", "program": "The DFT code for the forces and phonopy 4.13 for the interpolation, with our own scripts for the force constants and sums", "known_error": "In our tests of r²SCAN on magnetic insulators, mostly with a U, the highest optical frequency at Γ, without any longitudinal shift, was typically 1% from the measured one and at worst 35% (17 crystals), and the entropy, which lacks the spins' part, up to 22% too low (4)."}, "notes": ["The force constants are from frozen waves at 6 distinct wavevectors, on a superlattice that is at least 12 Å across.", "The LO–TO splitting is from Born charges and ε∞ found by perturbation theory with PBEsol+U, on the crystal as relaxed in PBEsol+U, with a U of 3.32 eV on Co, so the longitudinal modes and the highest frequency are less sure than the rest.", "The optical frequencies at Γ are without the shift of the longitudinal modes.", "The sums over the modes are given whether or not the crystal survives to each temperature, and leave out anharmonicity, thermal expansion and the spins' part.", "The forces are those of its calculated ferrimagnetic order at 0 K.", "An instability between the calculated wavevectors could be missed, as could a weak one to a uniform strain.", "The Debye temperature is that of a Debye spectrum with the same mean frequency, and can lie far from the usual one, which rests on the sound waves.", "The dispersion's lines are in the reciprocal axes of the conventional cell, and run from Γ up to the wave that doubles the primitive cell. A point with * is interpolated, which is least sure for the lowest branches, and can make a real mode imaginary. At ζ = 0 the longitudinal modes have their shift for that direction.", "Wavevectors q are in the reciprocal axes of the conventional cell.", "The remaining notes are on the crystal's structure and ground state.", "In our tests on oxides, the gap in r²SCAN with a U missed measured ones by 0.5 eV on average, and was about as often too wide as too narrow.", "r²SCAN+U can choose the wrong magnetic order, or give one to a crystal that really has none.", "With a U, an order of the d orbitals can distort a crystal far more than it really does."], "caution": "Some of these results are doubtful; see the notes after them.", "structure": {"cell": {"a": 10.522, "b": 7.024, "c": 6.313, "beta": 117.56}, "sites": [["Co", "2a", 0, 0, 0], ["Co", "2c", 0, 0, 0.5], ["Co", "4e", 0.25, 0.25, 0], ["O", "4i", 0.2303, 0, 0.1526], ["O", "8j", 0.037, 0.1907, 0.7726], ["H", "4i", 0.2727, 0, 0.3249], ["H", "8j", 0.0279, 0.2978, 0.2709], ["Br", "4i", 0.2898, 0, 0.7078]], "relaxed_in": "r²SCAN+U (U = 2.3 eV on Co)", "starting_structure": "a calculated one from the Materials Cloud three-dimensional crystals database, as copied in the data set Massive Atomic Diversity"}, "values": {"has_imaginary_modes": false, "highest_frequency_cm-1": 3723, "optical_frequencies_at_gamma_cm-1": [83, 86, 88, 92, 105, 118, 129, 132, 140, 156, 157, 182, 201, 202, 220, 238, 246, 297, 300, 305, 331, 338, 339, 358, 386, 407, 416, 427, 432, 448, 453, 460, 464, 674, 686, 715, 734, 737, 784, 813, 826, 845, 851, 860, 861, 3680, 3682, 3682, 3684, 3698, 3698], "highest_longitudinal_frequency_at_gamma_cm-1": 3723, "frequencies_at_zone_boundary_cm-1": {"q = (0, 0, 1/2)": [42, 54, 76, 81, 85, 102, 119, 126, 127, 129, 133, 139, 147, 149, 176, 185, 196, 238, 242, 265, 285, 301, 311, 317, 342, 344, 381, 390, 395, 425, 429, 435, 442, 452, 456, 457, 691, 693, 715, 716, 749, 805, 813, 816, 832, 855, 858, 875, 3680, 3681, 3682, 3690, 3700, 3708], "q = (1/2, 1/2, 0)": [43, 52, 78, 81, 82, 101, 117, 126, 126, 128, 136, 140, 145, 155, 175, 179, 195, 223, 249, 264, 276, 301, 312, 331, 340, 341, 383, 388, 394, 419, 426, 435, 448, 455, 456, 458, 698, 702, 711, 711, 744, 804, 812, 817, 833, 856, 861, 872, 3680, 3682, 3683, 3691, 3700, 3705], "q = (1, 0, 0)": [72, 76, 84, 94, 100, 105, 117, 120, 124, 124, 135, 142, 148, 156, 158, 168, 214, 225, 237, 276, 276, 283, 307, 328, 334, 368, 370, 394, 411, 416, 418, 426, 439, 440, 455, 455, 687, 714, 716, 732, 734, 803, 808, 815, 837, 853, 864, 866, 3680, 3684, 3686, 3687, 3704, 3706], "q = (1/2, 1/2, 1/2)": [72, 79, 85, 93, 100, 107, 117, 120, 126, 126, 135, 138, 146, 158, 162, 168, 219, 233, 240, 271, 273, 283, 318, 319, 339, 363, 374, 398, 405, 416, 416, 425, 439, 442, 454, 455, 678, 712, 726, 730, 740, 803, 809, 815, 842, 852, 860, 865, 3683, 3683, 3684, 3686, 3705, 3706], "q = (1, 0, 1/2)": [78, 81, 95, 96, 102, 115, 117, 122, 130, 132, 134, 135, 140, 173, 175, 180, 198, 240, 246, 254, 269, 278, 284, 352, 353, 362, 370, 392, 393, 414, 420, 432, 432, 436, 454, 456, 693, 710, 712, 723, 756, 802, 809, 825, 838, 840, 857, 863, 3682, 3683, 3684, 3685, 3702, 3718]}, "dispersion_cm-1": {"(ζ, 0, 0)": {"ζ = 0": [0, 0, 0, 83, 86, 88, 92, 105, 118, 129, 133, 146, 156, 157, 189, 201, 202, 220, 238, 246, 298, 305, 307, 338, 339, 350, 358, 386, 416, 427, 432, 432, 448, 453, 460, 464, 674, 686, 723, 737, 744, 784, 813, 826, 845, 851, 861, 867, 3680, 3681, 3682, 3691, 3698, 3712], "ζ = 1/2*": [43, 54, 81, 86, 93, 94, 98, 109, 123, 129, 136, 143, 146, 157, 183, 185, 205, 217, 253, 261, 275, 300, 305, 336, 336, 357, 361, 392, 412, 421, 428, 434, 443, 443, 457, 460, 686, 692, 721, 735, 738, 794, 808, 820, 842, 858, 858, 866, 3679, 3683, 3684, 3689, 3700, 3709], "ζ = 1": [72, 76, 84, 94, 100, 105, 117, 120, 124, 124, 135, 142, 148, 156, 158, 168, 214, 225, 237, 276, 276, 283, 307, 328, 334, 368, 370, 394, 411, 416, 418, 426, 439, 440, 455, 455, 687, 714, 716, 732, 734, 803, 808, 815, 837, 853, 864, 866, 3680, 3684, 3686, 3687, 3704, 3706]}, "(0, ζ, 0)": {"ζ = 0": [0, 0, 0, 83, 87, 88, 92, 105, 118, 132, 134, 140, 156, 158, 182, 201, 203, 220, 238, 246, 297, 300, 320, 331, 338, 339, 359, 386, 407, 427, 432, 448, 452, 454, 460, 464, 674, 686, 715, 735, 738, 784, 813, 826, 845, 851, 860, 872, 3680, 3682, 3684, 3698, 3698, 3700], "ζ = 1/2*": [45, 69, 76, 88, 91, 94, 94, 116, 129, 130, 132, 140, 144, 153, 171, 187, 203, 216, 250, 263, 271, 304, 312, 331, 335, 351, 369, 394, 399, 420, 429, 440, 444, 451, 456, 457, 691, 705, 712, 720, 737, 805, 807, 821, 837, 858, 859, 871, 3680, 3682, 3685, 3693, 3701, 3702], "ζ = 1": [72, 76, 84, 94, 100, 105, 117, 120, 124, 124, 135, 142, 148, 156, 158, 168, 214, 225, 237, 276, 276, 283, 307, 328, 334, 368, 370, 394, 411, 416, 418, 426, 439, 440, 455, 455, 687, 714, 716, 732, 734, 803, 808, 815, 837, 853, 864, 866, 3680, 3684, 3686, 3687, 3704, 3706]}, "(0, 0, ζ)": {"ζ = 0": [0, 0, 0, 84, 86, 88, 92, 105, 118, 129, 135, 142, 157, 157, 184, 201, 202, 220, 238, 246, 298, 305, 312, 338, 339, 342, 358, 386, 416, 427, 432, 438, 450, 453, 460, 464, 674, 686, 716, 737, 740, 784, 813, 826, 845, 851, 861, 870, 3680, 3681, 3682, 3691, 3698, 3710], "ζ = 1/4*": [27, 32, 74, 82, 85, 88, 98, 112, 121, 130, 139, 143, 148, 153, 181, 196, 199, 233, 237, 260, 282, 302, 311, 337, 337, 348, 361, 388, 411, 426, 431, 440, 443, 450, 458, 461, 679, 696, 709, 731, 744, 794, 809, 821, 850, 851, 854, 873, 3680, 3681, 3682, 3690, 3699, 3709], "ζ = 1/2": [42, 54, 76, 81, 85, 102, 119, 126, 127, 129, 133, 139, 147, 149, 176, 185, 196, 238, 242, 265, 285, 301, 311, 317, 342, 344, 381, 390, 395, 425, 429, 435, 442, 452, 456, 457, 691, 693, 715, 716, 749, 805, 813, 816, 832, 855, 858, 875, 3680, 3681, 3682, 3690, 3700, 3708]}}, "density_of_states": {"bin_width_cm-1": 200, "percent_of_modes": [30, 22, 14, 10, 12, 0, 0, 0, 0, 0, 0, 0, 0, 0, 0, 0, 0, 0, 11]}, "mean_frequency_cm-1": 751, "mean_frequency_by_element_cm-1": {"Co": 187, "O": 428, "H": 1664, "Br": 110}, "debye_temperature_of_the_mean_frequency_K": 1441, "widest_gap_cm-1": 2804, "branch_groups": [{"branches": 36, "range_cm-1": [0, 464], "kinetic_energy_percent": {"O": 46, "Co": 33, "Br": 17}}, {"branches": 5, "range_cm-1": [674, 767], "kinetic_energy_percent": {"H": 94}}, {"branches": 7, "range_cm-1": [784, 875], "kinetic_energy_percent": {"H": 91}}, {"branches": 6, "range_cm-1": [3679, 3723], "kinetic_energy_percent": {"H": 94}}], "zero_point_energy_meV_per_atom": 139.7, "vibrational_free_energy_meV_per_atom": {"50 K": 139, "100 K": 138, "200 K": 128, "298 K": 113, "600 K": 34, "1000 K": -120}, "vibrational_entropy_J_per_K_mol_atoms": {"50 K": 1.6, "100 K": 5.3, "200 K": 12.4, "298 K": 18.3, "600 K": 31.2, "1000 K": 42.0}, "isochoric_heat_capacity_J_per_K_mol_atoms": {"50 K": 3.3, "100 K": 7.6, "200 K": 13.1, "298 K": 16.3, "600 K": 20.2, "1000 K": 21.8}, "isochoric_specific_heat_at_298_K_J_per_g_K": 0.59, "mean_on_site_force_constant_N_per_m": {"Co": 162, "O": 390, "H": 277, "Br": 65}, "rms_displacement_along_one_axis_at_298_K_Å": {"Co": 0.096, "O": 0.101, "H": 0.168, "Br": 0.107}, "rms_displacement_along_one_axis_at_0_K_Å": {"Co": 0.045, "O": 0.06, "H": 0.138, "Br": 0.047}, "rms_displacement_by_axis_at_298_K_Å": {"Co": {"a": 0.095, "b": 0.096, "c": 0.096}, "O": {"a": 0.104, "b": 0.098, "c": 0.102}, "H": {"a": 0.179, "b": 0.16, "c": 0.173}, "Br": {"a": 0.096, "b": 0.113, "c": 0.101}}}, "ground_state": {"method": "r²SCAN+U", "program": "dft", "energy_above_hull_meV_per_atom": 0, "magnetic_order": "ferrimagnetic", "kind_of_order_is_decided_in_this_method": false}, "notes_on_the_results": {"notes": ["The zone's boundary is listed only where a wave doubles the cell. The softest mode there has 49% of its kinetic energy on Co, 31% on Br and 19% on O, and moves the atoms mostly along b.", "Its d or f orbitals are ordered, and how its modes split depends on which of their states the search found.", "The remaining notes are on the crystal's structure and ground state.", "The crystal's structure is within 0.1 Å of space group R-3m.", "The crystal's relaxation began in space group R-3m with 18 atoms in the primitive cell, and didn't keep that symmetry.", "The magnetic order is undecided, since the lowest states are too close to rank with confidence.", "The gap depends on the order: in r²SCAN+U and on the same k-points, another state, with opposed spins and no net moment, has a gap that is 0.24 eV wider."]}, "run_times": {"this_property": ["r²SCAN+U single point, 2 runs (18 atoms, 96 k-points, spin-polarised): 17 to 37 s each on 16 vCPUs (AMD EPYC).", "r²SCAN+U single point, 144 runs (spin-polarised): from 22 s (18 atoms, 96 k-points) to 2.0 min (36 atoms, 48 k-points) on 16 vCPUs (AMD EPYC), summing to 2.5 h.", "PBEsol+U single point, 4 runs (18 atoms, spin-polarised): from 7 s (24 k-points, light settings) to 14 s (48 k-points) on 4 vCPUs (AMD EPYC), summing to 39 s.", "PBEsol+U single point (18 atoms, 189 k-points, spin-polarised): 17 s on 16 vCPUs (AMD EPYC).", "PBEsol+U search for the lowest filling of the orbitals, 2 runs (18 atoms, spin-polarised, light settings): 8 s (16 k-points) and 23 s (12 k-points) on 4 vCPUs (AMD EPYC).", "PBEsol+U relaxation (18 atoms, 48 k-points, spin-polarised, 6 steps): 14 s on 16 vCPUs (AMD EPYC).", "PBEsol+U single point with band energies, 2 runs (18 atoms, 189 k-points, spin-polarised): 15 s (bands at 21 k-points) and 17 s (bands at 98 k-points) on 16 vCPUs (AMD EPYC).", "PBEsol+U DFPT permittivity and Born charges with their ground state (18 atoms, 80 k-points, further k-points of its own for the field's response, spin-polarised): 1.7 min on 16 vCPUs (AMD EPYC).", "phonopy, phonon spectrum and thermal properties from given force constants (18 atoms): 6 s on 4 vCPUs (AMD EPYC).", "phonopy, phonon density of states from given force constants (18 atoms): 4 s on 4 vCPUs (AMD EPYC).", "phonopy, phonon dispersion from given force constants (18 atoms): 2 s on 4 vCPUs (AMD EPYC).", "Together these used 40 vCPU-hours."]}}